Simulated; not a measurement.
{"formula": "Mg4Ag3Au2", "space_group": "C2/m", "property": "electric field gradients and quadrupole couplings", "method": {"name": "r²SCAN", "program": "dft", "known_error": "These runs use's own PAW data, which differ from the ground state's."}, "notes": ["The gradients are for atoms at rest. Vzz is the tensor's principal value of largest size. A coupling is the size of eQVzz/h, for the isotope's tabulated quadrupole moment Q (Stone, IAEA, INDC(NDS)-0833, 2021). A site's number counts its element's sites in the structure's order.", "Spin–orbit coupling is left out, which can move the gradients at and beside Au. In our tests it moved some heavy elements' by next to nothing, and Bi's in Bi₂Se₃ by over half."], "caution": "Some of these results are doubtful; see the notes after them.", "values": {"sites": {"Mg1": {"Vzz_1e21_V_per_m2": 0.24, "asymmetry": 0.08, "isotope": "25Mg", "quadrupole_coupling_size_MHz": 1.18, "highest_NQR_line_MHz": 0.353}, "Mg2": {"Vzz_1e21_V_per_m2": 0.16, "asymmetry": 0.33, "isotope": "25Mg", "quadrupole_coupling_size_MHz": 0.752, "highest_NQR_line_MHz": 0.221}, "Ag1": {"Vzz_1e21_V_per_m2": 0.91, "asymmetry": 0.85}, "Ag2": {"Vzz_1e21_V_per_m2": -0.73, "asymmetry": 0.09}, "Au": {"Vzz_1e21_V_per_m2": -3.08, "asymmetry": 0.32, "Vzz_axis": "along its bonds to Ag and Mg", "isotope": "197Au", "quadrupole_coupling_size_MHz": 40.7, "highest_NQR_line_MHz": 20.7}}}, "structure": {"cell": {"a": 8.045, "b": 4.577, "c": 8.67, "beta": 91.29}, "sites": [["Mg", "4i", 0.0022, 0, 0.3253], ["Mg", "4i", 0.3341, 0, 0.1129], ["Ag", "2a", 0, 0, 0], ["Ag", "4i", 0.334, 0, 0.4517], ["Au", "4i", 0.3316, 0, 0.7883]], "relaxed_in": "r²SCAN", "starting_structure": "a calculated one from the Alexandria database"}, "ground_state": {"method": "r²SCAN", "program": "dft", "energy_above_hull_meV_per_atom": 29, "magnetic_order": "none"}, "notes_on_the_results": {"notes": ["At Au, a coarser mesh of k-points changes the gradient by 7%.", "By Löwdin's projections in the DFT code, Au's d orbitals hold 9.82 electrons, and dxy + dx²−y² − (dxz + dyz)/2 − dz² is 0.00, with z along the axis of Vzz. These counts move charge from anions to cations, so they compare only between sites with like neighbours, and to about 0.03 electron. A positive imbalance makes Vzz more positive, but uneven p orbitals, which aren't counted, often outweigh it.", "The gradient at Au is less sure than the known error says. Those of linear gold(I) were 11 to 38% too small, and those of square-planar gold(III) up to 1.9 mm/s off, most of all where the measured one is near zero.", "At Mg1, Mg2, Ag1 and Ag2, a coarser mesh of k-points may change the gradient by up to a quarter, or by 0.04 × 10²¹ V/m² where it is small.", "Where the asymmetry is near 1, Vzz's sign and axis say little."]}, "run_times": {"this_property": ["r²SCAN single point with electric field gradients (9 atoms, 2,592 k-points): 69 s on 16 vCPUs (Intel Xeon).", "r²SCAN single point with electric field gradients on a coarser k-mesh as a check (9 atoms, 1,200 k-points): 52 s on 4 vCPUs (Intel Xeon).", "r²SCAN single point (9 atoms, 605 k-points): 16 s on 16 vCPUs (AMD EPYC).", "Together these used 26 vCPU-minutes."]}}